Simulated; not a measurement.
{"formula": "Cu6GaSn", "space_group": "P-6m2", "property": "optical response and colour of a metal", "method": {"name": "r²SCAN", "program": "dft", "known_error": "In our tests on 21 metals, its reflectance near 633 nm missed the measured one by 4 percentage points in the median, but by 19 to 28 in copper, TiN and AuAl₂, and in an earlier test by 38 in VN."}, "notes": ["The spectrum is that of independent particles, without local fields or spin–orbit coupling. The free electrons' damping isn't calculated, but taken as 0.1 eV. The transitions between bands are smeared by 0.1 eV, and their lifetimes, which would smooth peaks and dips, are left out.", "A reflectance is a flat surface's at normal incidence, and the colour is that of its mirror reflection in daylight. They and ε are means over polarisations. The film is free-standing and has that mean ε, and the sunlight is AM1.5G. The sphere is far smaller than the wavelength, and a value for a range is a mean over photon energy. The dip is the lowest clear local minimum from 390 to 750 nm, and its place is only rough.", "r²SCAN puts the filled d bands of Cu too high, so any transitions from them begin too low, in a true metal by some tenths of an eV.", "The lowest plasmon is taken as the first energy at which ε₁ rises through zero with an ε₂ under 2, or under 5 if that zero is sharp. The strongest peak of energy loss can lie far higher. Over 8 eV ε₁ often grazes zero, so the plasmon can be many eV wide, and another zero could have counted. Its energy hasn't been tested against measurement.", "The remaining notes are on the crystal's structure and ground state.", "r²SCAN puts grey tin, the reference for Sn, about 0.1 eV per atom too far below white tin, the metal (against the real difference in Mehl et al., arXiv:2010.07168). So a metal's formation energy can be about 0.1 eV too high for each Sn atom, as our fit to measured intermetallics also finds, with a wide scatter. That changes its energy above the hull only where elemental Sn is a competing phase."], "structure": {"cell": {"a": 5.352, "c": 4.231}, "sites": [["Cu", "3j", 0.5096, 0.4904, 0], ["Cu", "3k", 0.8321, 0.1679, 0.5], ["Ga", "1a", 0, 0, 0], ["Sn", "1d", "1/3", "2/3", 0.5]], "relaxed_in": "r²SCAN", "starting_structure": "a calculated one from the Alexandria database"}, "values": {"unscreened_plasma_energy_of_free_electrons_eV": 7.8, "least_unscreened_plasma_energy_over_polarisations_eV": 7.64, "polarisation_of_plasmon_and_onset": "none, as they are those of the mean ε", "lowest_plasmon_eV": 14.18, "interband_onset_eV": null, "reflectance_percent": {"450 nm": 53, "550 nm": 48, "633 nm": 49, "650 nm": 62}, "permittivity_at_633_nm": {"ε1": -3.0, "ε2": 5.9}, "dip_in_reflectance": {"wavelength_nm": 610, "reflectance_percent": 39}, "interband_ε2": {"0.5 eV": 81, "0.75 eV": 22, "1 eV": 8.9, "1.25 eV": 5.2, "1.5 eV": 3.8, "2 eV": 6.2, "3 eV": 13, "5 eV": 7.0}, "plasmonic_quality_−ε1/ε2_at_633_nm": 0.5, "colour_CIELAB": {"L*": 75, "a*": -2, "b*": -7, "C*": 7}, "sunlight_absorbed_by_an_opaque_piece_percent": 25, "daylight_through_a_10_nm_film_percent": 34, "width_of_hyperbolic_range_eV": 0.0, "absorption_of_a_small_sphere_in_water_um2_per_um3": {"400 to 700 nm": 21, "700 to 1350 nm": 1.9}, "mean_interband_ε2_from_800_to_2500_nm": 17}, "ground_state": {"method": "r²SCAN", "program": "dft", "energy_above_hull_meV_per_atom": 39, "magnetic_order": "none"}, "notes_on_the_results": {"notes": ["The free electrons' plasma energy is 7.80 eV (7.6 across c and 8.1 along c). The mean ε₁ first rises through zero at 2.06 eV, but with an ε₂ of 9.1 that is too damped to count as a plasmon. The lowest zero that is sharp, or has little loss, is the plasmon at 14.18 eV.", "Up to 8 eV, the mean ε₂ of the transitions between bands has a local peak of 16 at 2.4 eV. It is already over 1 at 0.3 eV, the lowest energy that is looked at, so no onset is given. A clear window, in which it stays under 1 just above the plasmon, is looked for only where the plasmon lies under 5 eV.", "Between 0.5 and 5 eV, a small sphere of it in water absorbs with its most prominent peak at 1.93 eV, where its cross-section for each volume is 41 μm² per μm³ and ε is −4.4 + 4.1i for the polarisation that absorbs most. By 5 eV that cross-section has risen further, to 73. The sphere's plasmon needs ε₁ near −3.5 and a small ε₂.", "From 2.04 eV to 2.34 eV, ε₁ is negative for one polarisation and positive for another. But to count as hyperbolic it has to be larger in size than ε₂ in both, and no such range is 0.05 eV wide. Within that stretch it comes nearest at 2.23 eV, where ε is 2.4 + 14i across c and −2.3 + 14i along c."]}, "run_times": {"this_property": ["r²SCAN single point with independent-particle optics (8 atoms, 640 k-points, 106 bands, k·p interpolation between the k-points): 80 s on 4 vCPUs (AMD EPYC)."]}}